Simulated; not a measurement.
{"formula": "CaHfF6", "space_group": "Fm-3m", "property": "band gap under pressure", "method": {"name": "r²SCAN, from cells of slightly less and more volume with the shape and atoms relaxed, at 0 K", "program": "dft", "known_error": "In our tests of r²SCAN on nine mostly stiff crystals without moments, the gap's dE/d ln V was on average 1.0 eV from the measured one and its dE/dP 7 meV per GPa, though a soft crystal's error per GPa can be many times that."}, "notes": ["The slopes leave out spin–orbit coupling, which can change them.", "The remaining notes are on the crystal's structure and ground state.", "The gap of a halide in r²SCAN is typically 25 to 35% too narrow, by our tests."], "structure": {"cell": {"a": 8.506}, "sites": [["Ca", "4a", 0, 0, 0], ["Hf", "4b", 0.5, 0.5, 0.5], ["F", "24e", 0.2646, 0, 0]], "relaxed_in": "r²SCAN", "starting_structure": "a calculated one, made by putting other elements into a structure from the Materials Project or the Crystallography Open Database and relaxing it with the learned potential PET-OMat"}, "values": {"gap_slope_with_pressure_meV_per_GPa": 38.1, "gap_slope_with_log_volume_eV": -2.36, "least_direct_gap_slope_with_log_volume_eV": -2.36, "hydrostatic_bulk_modulus_GPa": 62.1}, "ground_state": {"method": "r²SCAN", "program": "dft", "energy_above_hull_meV_per_atom": 26, "band_gap_eV": 8.25, "band_gap_with_spin_orbit_eV": 8.24, "magnetic_order": "none"}, "notes_on_the_results": {"notes": ["With 2% less and more volume (steps of 0.02 in ln V), and the shape and atoms relaxed, the pressure changes by +1.31 and −1.17 GPa, which is a bulk modulus of 62.1 GPa.", "The r²SCAN gap changes by +47 meV when squeezed and by −48 meV when stretched, so dE/d ln V is −2.36 eV and dE/dP is 38.1 meV per GPa.", "The gap stays direct, so the least direct gap has nearly the same slope.", "The remaining notes are on the crystal's structure and ground state.", "Another structure of this formula, one from our own calculations in space group P4_2/m, lies 20 meV per atom below the crystal."]}, "run_times": {"this_property": ["r²SCAN relaxation in a fixed cell, 3 runs (8 atoms, 6×6×6 k-mesh): from 9 s (1 step) to 12 s (3 steps) on 4 vCPUs (AMD EPYC), summing to 32 s.", "r²SCAN single point with band energies, 3 runs (8 atoms, 4×4×4 k-mesh, bands at 22 k-points): 6 to 7 s each on 4 vCPUs (AMD EPYC), summing to 19 s.", "Together these used 3.4 vCPU-minutes."]}}